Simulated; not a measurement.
{"formula": "SrCr2SnO6", "space_group": "R3", "property": "magnetocrystalline anisotropy and orbital moments", "method": {"name": "r²SCAN with spin–orbit coupling, in the projected form, by second variation, without the spins' canting", "program": "dft", "known_error": "On insulators with first-row d³ or high-spin d⁵ ions in our tests, it missed the measured anisotropy by up to 0.35 meV per magnetic atom. On eight of those in the DFT code, second variation missed by up to 0.13 meV, which was half of that crystal's measured value, and gave the wrong sign for one with a tiny anisotropy. r²SCAN has no unique form for spins that can tilt. On 60 random magnets with small cells, in the DFT code but with older PAW data and coarser k-meshes, the spin–orbit part in its multicollinear form, which we trust less, differed from the projected form's by a median of 21%, and had the other sign for 6."}, "notes": ["In the calculated order, spins are parallel out to 3.83 Å, and opposed in all of the Cr1–Cr2 pairs at 3.89 Å and in none of the Cr1–Cr1 pairs at 5.35 Å. An element's sites are numbered as they come in the structure. The real crystal's pattern can be another.", "The anisotropy is for 0 K, and includes the dipolar energy. We haven't tested the orbital moments against measurements.", "The remaining notes are on the crystal's structure and ground state.", "In our tests on oxides, the gap in r²SCAN with a U missed measured ones by 0.5 eV on average, and was about as often too wide as too narrow.", "r²SCAN+U can choose the wrong magnetic order, or give one to a crystal that really has none."], "caution": "Some of these results are doubtful; see the notes after them.", "structure": {"cell": {"a": 5.349, "c": 13.913}, "sites": [["Sr", "3a", 0, 0, 0], ["Cr", "3a", 0, 0, 0.2347], ["Cr", "3a", 0, 0, 0.7384], ["Sn", "3a", 0, 0, 0.5318], ["O", "9b", 0.0336, 0.3331, 0.8151], ["O", "9b", 0.1134, 0.7613, 0.3072]], "relaxed_in": "r²SCAN+U (U = 1 eV on Cr)", "starting_structure": "a calculated one from the Alexandria database"}, "values": {"anisotropy_constant_MJ_per_m3": -0.082, "anisotropy_energy_meV_per_magnetic_atom": -0.029, "easy_plane_at_right_angles_to": "c", "direction_is_clear_of_the_known_error": false, "orbital_moments_μB": {"spins along c": {"Cr1": -0.025, "Cr2": -0.024}, "spins along a": {"Cr1": -0.024, "Cr2": -0.024}}}, "ground_state": {"method": "r²SCAN+U", "program": "dft", "energy_above_hull_meV_per_atom": 97, "magnetic_order": "antiferromagnetic"}, "notes_on_the_results": {"notes": ["Spin–orbit coupling is added to the collinear state by second variation. In r²SCAN the spin moments within atomic spheres are Cr1 ±2.36, Cr2 ±2.41 μB. This calculation leaves out the U, so its moments and gap differ from the ground state's. Without spin–orbit coupling, and on a rough k-mesh, the gap is about 2.0 eV.", "The spins come out lying in the plane at right angles to c. Along c they cost 0.0294 meV per magnetic atom more, so K = −0.082 MJ/m³. K is less than semilocal functionals usually miss by in an insulator, so which direction is easier isn't settled.", "In meV per magnetic atom, the energy along a less that along c is made of −0.0036 from spin–orbit coupling in second variation and −0.0258 from the dipolar fields between the atoms (without a sample's shape). Half the change in each element's spin–orbit energy is Sr +0.0010, Cr −0.0047, Sn +0.0004, O −0.0002. That splits what two elements cause together equally between them, and would add up to the first part if second order were exact.", "Orbital moments are means over a site's atoms, projected on orthogonalised (Löwdin) atomic orbitals, in second variation, and positive where parallel to the atom's spin.", "The dipolar part is summed over the spin density of the run without spin–orbit coupling. It leaves out each atom's field on itself, taking an atom to be all the points that lie nearest to it. With touching spheres as the atoms, it would be −0.0251 meV per magnetic atom, in place of −0.0258.", "In its projected form, r²SCAN sees the spin density only along the direction that is being tested, so a tilt of the spins away from that direction has no exchange field. Symmetry lets the spins cant when they lie along some of these directions. The projected form leaves out the energy of that canting, which can exceed the whole anisotropy, and reverse its sign. Second variation in the multicollinear form, which includes canting but can also give an ion a false anisotropy, above all one of spin ½, would make the whole energy along a less that along c −0.0311 meV per magnetic atom, in place of −0.0294.", "The finest k-mesh has 392 points, with a smearing of 0.05 eV. The directions are compared by their free energies at that smearing. The PAW data and the cutoff, of 594 eV, are the defaults of the DFT code."]}, "run_times": {"this_property": ["r²SCAN single point (20 atoms, 49 k-points, spin-polarised): 30 s on 4 vCPUs (Intel Xeon).", "NumPy and SciPy, dipolar sum over the spin density: 15 s on 4 vCPUs (Intel Xeon).", "r²SCAN single point with force-theorem magnetic anisotropy, continued from the converged state, 3 runs (20 atoms, 49 k-points, spin-polarised): from 1.9 min to 8.6 min (392-point k-mesh for the non-self-consistent bands) on 4 vCPUs (Intel Xeon), summing to 18 min.", "Together these used 74 vCPU-minutes."]}}